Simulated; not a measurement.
{"formula": "C14H38N4NiO10", "space_group": "P-1", "property": "magnetic ground state among collinear orders", "method": {"name": "r²SCAN+rVV10", "program": "dft", "known_error": "On insulators without a U in our tests, it told rightly whether a magnet has a net moment or is an antiferromagnet in 124 of 135, missed measured ordered moments by 0.4 μB on average, and gave an order to 9 of 22 that really have none. Its competing phases and elements may have used any of our builds. Put on one zero, their energies agreed within 0.13 meV per atom in nine of ten, but about one magnetic run in fifty ended in another state."}, "notes": ["The moments are spins alone, and a site's is that within a sphere whose radius is about 0.4 of its atom's shortest bond.", "Without a U, the gap in r²SCAN+rVV10 of a compound with moments on an open d shell can be several times too narrow."], "caution": "Some of these results are doubtful; see the notes after them.", "structure": {"cell": {"a": 6.904, "b": 8.768, "c": 9.155, "alpha": 73.03, "beta": 79.16, "gamma": 83.8}, "sites": [["N", "2i", 0.0163, 0.0218, 0.2163], ["N", "2i", 0.0965, 0.7625, 0.0512], ["H", "2i", 0.0399, 0.0948, 0.544], ["H", "2i", 0.0665, 0.7866, 0.6792], ["H", "2i", 0.0317, 0.6395, 0.4442], ["H", "2i", 0.1011, 0.3239, 0.048], ["H", "2i", 0.0927, 0.5403, 0.2228], ["H", "2i", 0.1356, 0.3458, 0.7835], ["H", "2i", 0.1436, 0.5917, 0.9212], ["H", "2i", 0.161, 0.0332, 0.2209], ["H", "2i", 0.2076, 0.1272, 0.6529], ["H", "2i", 0.224, 0.7467, 0.3162], ["H", "2i", 0.2469, 0.7642, 0.0406], ["H", "2i", 0.2545, 0.8532, 0.7474], ["H", "2i", 0.3608, 0.1427, 0.9522], ["H", "2i", 0.4409, 0.9129, 0.3928], ["H", "2i", 0.4294, 0.0974, 0.3531], ["H", "2i", 0.4561, 0.3192, 0.0807], ["H", "2i", 0.4003, 0.0217, 0.851], ["H", "2i", 0.4591, 0.3763, 0.6577], ["H", "2i", 0.4848, 0.4001, 0.9028], ["Ni", "1a", 0, 0, 0], ["C", "2i", 0.0236, 0.6618, 0.2071], ["C", "2i", 0.0515, 0.1161, 0.6544], ["C", "2i", 0.0551, 0.7021, 0.9269], ["C", "2i", 0.0656, 0.7296, 0.3328], ["C", "2i", 0.0981, 0.8289, 0.7736], ["C", "2i", 0.4814, 0.376, 0.3596], ["C", "2i", 0.4907, 0.4918, 0.5756], ["O", "2i", 0.3013, 0.0581, 0.9274], ["O", "2i", 0.4165, 0.0087, 0.3098], ["O", "2i", 0.467, 0.2953, 0.9809], ["O", "2i", 0.4704, 0.2355, 0.4462], ["O", "2i", 0.4674, 0.4163, 0.2172]], "relaxed_in": "r²SCAN+rVV10", "starting_structure": "a measured one from the Crystallography Open Database"}, "values": {"magnetic_order": "ferromagnetic", "kind_of_order_is_decided_in_this_method": false, "net_moment_μB_per_formula_unit": 2.0, "magnetisation_T": 0.045, "site_moments_μB": {"Ni": 1.61}}, "ground_state": {"method": "r²SCAN+rVV10", "program": "dft", "energy_above_hull_meV_per_atom": 85}, "notes_on_the_results": {"notes": ["The lowest orders that were compared lie within 1 meV per magnetic atom of each other, so in this method the crystal would order only below about 10 K, if at all, unless other pairs of spins couple more strongly.", "The magnetic order is undecided, since the lowest states are too close to rank with confidence. One of them has opposed spins and no net moment, and the values are for another.", "This is the lowest state found from nine collinear starts. With the full k-points, and relaxed only where that promised a gain, the best other state, in which the share of Ni–Ni pairs that are opposed is none at 6.90 Å, all at 8.77 Å and none at 9.16 Å, lies within 0.1 meV per Ni of it.", "Other spin states of Ni were relaxed from the one that is given, of a net 2 μB per Ni, with any net moment held. They kept its symmetry, so another distortion could lower them. The state without spin polarisation lies 538 meV per Ni higher."]}}